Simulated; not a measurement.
{"formula": "Zn5Al3", "space_group": "Cmmm", "property": "relaxed structure and formation energy", "method": {"name": "r²SCAN", "program": "dft", "known_error": "On alloys and other crystals with few anions or none in our tests, it missed measured formation enthalpies by 0.05 eV per atom and volumes by 1.5% on average. Its competing phases and elements may have used any of our builds. Put on one zero, their energies agreed within 0.13 meV per atom in nine of ten, but about one magnetic run in fifty ended in another state."}, "notes": ["A learned potential took the relaxation's first steps, and DFT finished it. No distortion of lower symmetry was looked for, except any that an order of spins or orbitals brings, so the crystal may be unstable against one.", "The hull is built from a list of measured and predicted phases of these elements, in the same method. Most of those were relaxed by a learned potential and then loosely by DFT, which in a few left the potential's cell as it was.", "The states at the Fermi level are averaged over about 0.1 eV.", "A label such as Zn1 counts that element's sites, in the structure's order.", "The formation energy is relative to hcp Zn and fcc Al.", "Our list of phases has no other structure of this formula, so none was compared."], "values": {"formation_energy_eV_per_atom": 0.042, "energy_above_hull_meV_per_atom": 42, "cohesive_energy_eV_per_atom": 2.22, "band_gap_eV": 0.0, "states_at_fermi_level_per_eV_per_atom": 0.27, "unenhanced_sommerfeld_coefficient_mJ_per_K2_per_mol_of_atoms": 0.65, "density_g_per_cm3": 5.61, "volume_Å3_per_atom": 15.1, "magnetic_order": "none", "dimensions_of_bonding": 3, "is_polar": false, "nearest_neighbours_Å": {"Zn–Al": 2.75}, "neighbours": {"Zn1": "4 Al at 2.75 Å and 8 Zn (4 at 2.77 and 4 at 2.78 Å) [cuboctahedron]", "Zn2": "6 Al at 2.77 Å and 6 Zn (2 at 2.77 and 4 at 2.78 Å) [cuboctahedron]", "Zn3": "6 Al (4 at 2.76 and 2 at 2.79 Å) and 6 Zn at 2.78 Å [cuboctahedron]", "Al1": "8 Zn (4 at 2.76 and 4 at 2.77 Å) and 4 Al at 2.80 Å [cuboctahedron]", "Al2": "10 Zn at 2.75 to 2.79 Å and 2 Al at 2.80 Å [cuboctahedron]"}, "lowest_mixture_of_other_formulas": [{"formula": "Zn", "share_of_atoms": 0.625}, {"formula": "Al", "share_of_atoms": 0.375}], "energy_above_that_mixture_meV_per_atom": 42}, "structure": {"cell": {"a": 7.838, "b": 7.854, "c": 3.925}, "sites": [["Zn", "2a", 0, 0, 0], ["Zn", "4e", 0.25, 0.25, 0], ["Zn", "4h", 0.2516, 0, 0.5], ["Al", "2b", 0.5, 0, 0], ["Al", "4j", 0, 0.2453, 0.5]], "relaxed_in": "r²SCAN", "before_relaxation": {"source": "a calculated one from the Alexandria database", "space_group": "Cmmm", "cell": {"a": 7.903, "b": 7.911, "c": 4.026}, "sites": [["Zn", "2a", 0, 0, 0], ["Zn", "4e", 0.25, 0.25, 0], ["Zn", "4h", 0.2512, 0, 0.5], ["Al", "2b", 0.5, 0, 0], ["Al", "4j", 0, 0.2478, 0.5]]}}, "notes_on_the_results": {"notes": ["The relaxed crystal is itself among the listed phases, one from Alexandria.", "No lower state came from starting with parallel spins."]}, "run_times": {"relaxation_and_ground_state": ["The learned potential PET-MAD, first guess at the structure, which DFT may not use (8 atoms): 11 s on 4 vCPUs (AMD EPYC).", "r²SCAN single point, 5 runs (8 atoms): from 9 s (64 k-points, spin-polarised) to 18 s (800 k-points) on 4 vCPUs (AMD EPYC), summing to 62 s.", "r²SCAN relaxation, 2 runs (8 atoms): 7 s (300 k-points, 5 steps) and 9 s (800 k-points, 4 steps) on 16 vCPUs (AMD EPYC).", "r²SCAN single point with band energies (8 atoms, 350 k-points, bands at 283 k-points): 8 s on 16 vCPUs (AMD EPYC).", "Together these used 11 vCPU-minutes."]}}